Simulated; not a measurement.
{"reaction": "HfCl3(O2CH) → HfHCl3 + CO2", "what": "β-Hydride elimination from O2CH in trichloro(formato)hafnium, in the gas", "ligands": {"O2CH": "formato"}, "about": "Each species is calculated as one uncharged molecule in vacuum, in its lowest form found, whatever its form in a real solid, liquid or vapour. Molecules are chosen to fill series, and some have never been made.", "series": ["β-Hydride elimination from O2CH in MCl3(O2CH), in the gas", "β-Hydride elimination from X in HfCl3X, in the gas"], "method": {"program": "Our DFT code, in Gaussian basis sets, with all electrons and scalar relativity (X2C).", "structures": "Shapes, conformers and spins were searched with the learned potential OrbMol-v2. The lowest few of each spin were then relaxed in PBE0-D3(BJ), which also gave the harmonic vibrations. That used x2c-TZVPPall on C and H, and the energies' basis on other atoms.", "energies": "Single points on those structures, each with a search for lower electronic states, in x2c-TZVPPall (quadruple zeta from K on) with added diffuse functions, and with no counterpoise correction. Open shells are unrestricted, and so is a singlet where that lowers it. Each species has the spin that is lowest in ωB97M-V, which is the main method. ωB97M(2) is a double hybrid.", "CCSD(T)": "On restricted Hartree–Fock orbitals, in x2c-TZVPPall, plus MP2's change on going to x2c-QZVPPall with added diffuse functions. Hf to Hg instead have cc-pwCVTZ-PP and cc-pwCVQZ-PP, with core potentials. The valence is correlated, with any shells just under it, and the rest is frozen. It isn't extrapolated to a complete basis.", "ωB97M-V in PySCF": "A repeat in a second code, PySCF, on the same structures, in def2-TZVPPD, which has core potentials beyond Kr and otherwise no relativity.", "thermal_terms": "An ideal gas at 1 bar, of rigid rotors with PBE0-D3(BJ)'s unscaled harmonic vibrations. The entropy of modes under about 100 cm⁻¹ is damped by Grimme's formula. Only one conformer counts, so entropies and free energies of floppy molecules are rough. All the methods share these terms, and the spin–orbit shift.", "charges_and_bond_orders": "Intrinsic charges and spin populations come from our DFT code's own form of intrinsic atomic orbitals, and bond orders are Wiberg–Mayer indices in similar orbitals.", "spin_orbit_coupling": "Its shift is that of self-consistent two-component PBE0, in a triple-zeta basis with spin–orbit core potentials on heavy atoms. A light degenerate radical has its first-order lowering instead, and a free F, Cl or Br atom has its hydride's shift plus that lowering (an atom's from our DFT code's built-in PBE atom)."}, "check_against_measurements": "This kind of step is unchecked, as the check had no such case. On 16 measured enthalpies of reductive elimination (of H2, CH4, SiH4 or a halogen, mostly from groups 13 and 14), ωB97M-V is off by a mean of 11 kJ/mol (3.7%), and passes the marks that were set beforehand.", "check_of_the_search": "Of 139 random reactions that were searched again, with 2.5 times the effort and other random starts, 0 of 263 species and 2 of 32 saddles came out over 4 kJ/mol lower. The largest fall in a barrier was 41 kJ/mol (13%). The reaction enthalpies moved by a mean of 0.1 kJ/mol (0.04%). That leaves out 1 whose repeat hadn't ended.", "products_less_reactants": {"enthalpy_at_298_K_kJ_per_mol": {"ωB97M-V": 176.7, "PBE0-D3(BJ)": 174.6, "r²SCAN-D4": 175.0, "ωB97M(2)": 177.7, "CCSD(T)": 185.2, "ωB97M-V in PySCF": 181.4}, "agreement": "The 6 values agree on its sign. They span 11 kJ/mol, or 6% of ωB97M-V's.", "its_parts_kJ_per_mol": {"ωB97M-V electronic energy": 191.5, "spin–orbit shift": -0.6, "PBE0-D3(BJ) zero-point energy": -15.1, "heating to 298 K": 0.9}, "PBE0-D3(BJ)_entropy_at_298_K_J_per_mol_K": 142, "ωB97M-V_Gibbs_energy_at_1_bar_kJ_per_mol": {"298 K": 134, "500 K": 104, "700 K": 74}, "D3(BJ)_dispersion's_part_of_PBE0's_value_kJ_per_mol": 8.2}, "barrier": {"path": "One step, in the reactant's spin, in which a hydrogen moves from the ligand's β carbon to the centre, through a four-membered ring. No other mechanism was searched, and one may be faster.", "search": "It's the lowest found in 16 tries with the learned potential OrbMol-v2, refined in PBE0-D3(BJ). It was followed downhill to both sides in PBE0-D3(BJ) too.", "check_against_measurements": "This reaction counts as unchecked, as the check had too few cases like it. A check on 9 measured activation energies (of β-hydride elimination from alkyls of B, Al and Ga, and of the decay of SiH4, Si2H6 and GeH4) missed its marks, as only 5 gave a saddle in PBE0. With ωB97M-V added for such saddles, 9 of the same cases give one, and ωB97M-V is off by a mean of 10 kJ/mol (6.3%), and most on Si2H6, whose saddle lies under its products. Its changes between like molecules are 83% off, and too few are clear for a verdict.", "from_the_separate_reactants_to_the_saddle_without_tunnelling": {"enthalpy_at_298_K_kJ_per_mol": {"ωB97M-V": 177.1, "PBE0-D3(BJ)": 171.0, "r²SCAN-D4": 166.0, "ωB97M(2)": 176.9, "CCSD(T)": 185.2, "ωB97M-V in PySCF": 180.0}, "agreement": "The 6 values agree on its sign. They span 19 kJ/mol, or 11% of ωB97M-V's.", "its_parts_kJ_per_mol": {"ωB97M-V electronic energy": 190.9, "spin–orbit shift": -0.2, "PBE0-D3(BJ) zero-point energy": -13.1, "heating to 298 K": -0.5}, "PBE0-D3(BJ)_entropy_at_298_K_J_per_mol_K": -2, "ωB97M-V_Gibbs_energy_at_1_bar_kJ_per_mol": {"298 K": 178, "500 K": 178, "700 K": 179}, "D3(BJ)_dispersion's_part_of_PBE0's_value_kJ_per_mol": -0.4}, "saddle_in_PBE0-D3(BJ)": {"imaginary_wavenumber_cm⁻¹": 262, "breaking": [{"bond": "C–H", "length_Å": 1.845, "order": 0.17}, {"bond": "Hf–O", "length_Å": 3.799, "order": 0.06}], "forming": [{"bond": "Hf–H", "length_Å": 1.876, "order": 0.62}], "moving_hydrogen's_intrinsic_charge_e": -0.27, "centre's_intrinsic_charge_e": 1.22, "atoms_Å": "Hf 0.000 0.000 0.000; Cl -0.435 1.785 -1.397; Cl 0.700 0.976 1.979; Cl 1.529 -1.286 -1.169; O -2.782 -2.392 0.986; C -1.704 -1.989 0.981; O -0.534 -1.878 1.209; H -1.803 -0.506 -0.111"}}, "rates": {"method": "Transition-state theory for this one path, with no tunnelling or recrossing. It's capped where the step or its reverse would outrun the collisions of hard spheres 5 Å across. It's the forward rate alone, in the high-pressure limit, so a small molecule at a reactor's pressure can be far slower, and a surface far faster. The rates aren't checked against measurements, and an error of 10 kJ/mol changes one 8-fold at 300 °C. The methods share their entropies, whose error can be tenfold too, and isn't in the spread.", "200 °C": {"log10_of_the_rate_per_s": {"ωB97M-V": -6.7, "PBE0-D3(BJ)": -6.0, "r²SCAN-D4": -5.4, "ωB97M(2)": -6.6, "CCSD(T)": -7.6}, "spread_across_methods_in_powers_of_ten": 2.1, "in_ωB97M-V": {"set_by": "the saddle", "ΔH_kJ_per_mol": 177, "log10_of_the_prefactor_of_exp(−ΔH/RT)_per_s": 12.9}}, "300 °C": {"log10_of_the_rate_per_s": {"ωB97M-V": -3.2, "PBE0-D3(BJ)": -2.6, "r²SCAN-D4": -2.2, "ωB97M(2)": -3.2, "CCSD(T)": -3.9}, "spread_across_methods_in_powers_of_ten": 1.7, "in_ωB97M-V": {"set_by": "the saddle", "ΔH_kJ_per_mol": 177, "log10_of_the_prefactor_of_exp(−ΔH/RT)_per_s": 12.9}}, "400 °C": {"log10_of_the_rate_per_s": {"ωB97M-V": -0.7, "PBE0-D3(BJ)": -0.2, "r²SCAN-D4": 0.1, "ωB97M(2)": -0.7, "CCSD(T)": -1.3}, "spread_across_methods_in_powers_of_ten": 1.5, "in_ωB97M-V": {"set_by": "the saddle", "ΔH_kJ_per_mol": 176, "log10_of_the_prefactor_of_exp(−ΔH/RT)_per_s": 13.0}}}, "species": [{"species": "HfCl3(O2CH)", "name": "trichloro(formato)hafnium", "formula": "CHCl3HfO2", "spin": "singlet", "starts_relaxed": {"by the learned potential": 24, "by DFT, until clearly higher": 3}, "in_PBE0-D3(BJ)": {"bonds_to_the_centre": [{"ligand": "Cl", "count": 2, "distances_Å": {"Hf–Cl": 2.309}, "bond_order": 1.08, "relaxed_force_constant_N_per_m": 245, "ligand's_intrinsic_charge_e": -0.31}, {"ligand": "Cl", "count": 1, "distances_Å": {"Hf–Cl": 2.323}, "bond_order": 1.04, "relaxed_force_constant_N_per_m": 244, "ligand's_intrinsic_charge_e": -0.33}, {"ligand": "O2CH", "count": 1, "binds": "by 2 of its 2 possible donor atoms", "distances_Å": {"Hf–O": [2.151, 2.223]}, "sum_of_those_bonds'_orders": 0.87, "ligand's_intrinsic_charge_e": -0.43}], "angles_degrees": {"Cl–Hf–Cl": [103, 113], "Cl–Hf–O": [89, 94, 120, 149], "O–Hf–O": [59]}, "centre's_charge_e": {"intrinsic": 1.38, "Bader": 2.53}, "dipole_moment_D": 3.1, "highest_filled_level_eV": -9.24, "orbital_gap_eV": 6.98, "zero_point_energy_kJ_per_mol": 72.0, "entropy_at_298_K_J_per_mol_K": 421, "strongest_harmonic_infrared_bands_[cm⁻¹,km/mol]": [[395, 104], [852, 77], [1320, 63], [1426, 160], [1605, 209]], "atoms_Å": "Hf 0.000 0.000 0.000; Cl -0.866 1.605 -1.415; Cl 0.586 0.834 2.072; Cl 2.049 -0.512 -0.967; O -2.002 -0.681 0.685; C -1.722 -1.844 0.310; O -0.585 -2.059 -0.213; H -2.435 -2.666 0.426"}}, {"species": "HfHCl3", "name": "trichlorohydridohafnium", "formula": "HCl3Hf", "spin": "singlet", "starts_relaxed": {"by the learned potential": 16, "by DFT, until clearly higher": 3}, "in_PBE0-D3(BJ)": {"bonds_to_the_centre": [{"ligand": "H", "count": 1, "distances_Å": {"Hf–H": 1.811}, "bond_order": 0.86, "relaxed_force_constant_N_per_m": 187, "ligand's_intrinsic_charge_e": -0.29}, {"ligand": "Cl", "count": 3, "distances_Å": {"Hf–Cl": 2.302}, "bond_order": 1.09, "relaxed_force_constant_N_per_m": 259, "ligand's_intrinsic_charge_e": -0.31}], "angles_degrees": {"Cl–Hf–Cl": [113], "Cl–Hf–H": [105]}, "centre's_charge_e": {"intrinsic": 1.22, "Bader": 2.36}, "dipole_moment_D": 0.23, "highest_filled_level_eV": -9.23, "orbital_gap_eV": 7.09, "zero_point_energy_kJ_per_mol": 25.6, "entropy_at_298_K_J_per_mol_K": 350, "strongest_harmonic_infrared_bands_[cm⁻¹,km/mol]": [[384, 103], [529, 183], [1800, 208]], "atoms_Å": "Hf 0.000 0.000 0.000; H 1.319 -0.988 -0.750; Cl 0.841 2.140 0.123; Cl -0.373 -0.956 2.061; Cl -1.790 -0.197 -1.434"}}, {"species": "CO2", "name": "carbon dioxide", "formula": "CO2", "smiles": "O=C=O", "spin": "singlet"}], "run_times": ["search over shapes, conformers and spins, with the learned potential OrbMol-v2, 3 runs (3 to 8 atoms): 7 to 20 s each on 4 vCPUs (AMD EPYC).", "PBE0-D3(BJ) relaxations and vibrations, in our DFT code (8 atoms): 570 s on 8 vCPUs (AMD EPYC).", "single points in four functionals, with PBE0's charges and bond orders, in our DFT code, 2 runs (8 atoms): 94 to 101 s each on 8 vCPUs (AMD EPYC).", "PBE0-D3(BJ) relaxations and vibrations, in our DFT code, 2 runs (3 to 5 atoms): 24 to 387 s each on 4 vCPUs (AMD EPYC).", "single points in four functionals, with PBE0's charges and bond orders, in our DFT code, 2 runs (3 to 5 atoms): 18 to 98 s each on 4 vCPUs (AMD EPYC).", "PBE0 single points without and with spin–orbit coupling, in our DFT code, 4 runs (3 to 8 atoms): 4 to 20 s each on 4 vCPUs (AMD EPYC).", "CCSD(T) in a triple-zeta basis, and MP2 in a quadruple-zeta one, in our DFT code, 3 runs (5 to 8 atoms): 28 to 107 s each on 16 vCPUs (AMD EPYC).", "CCSD(T) in a triple-zeta basis, and MP2 in a quadruple-zeta one, in our DFT code (3 atoms): 6 s on 4 vCPUs (AMD EPYC).", "search for the saddle point, with the learned potential OrbMol-v2 (8 atoms): 86 s on 4 vCPUs (AMD EPYC).", "PBE0-D3(BJ) saddle search and vibrations, in our DFT code (8 atoms): 599 s on 8 vCPUs (AMD EPYC)."]}